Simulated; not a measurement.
{"formula": "MnIrSb", "space_group": "F-43m", "property": "optical response and colour of a metal", "method": {"name": "r²SCAN", "program": "dft", "known_error": "In our tests on 21 metals, its reflectance near 633 nm missed the measured one by 4 percentage points in the median, but by 19 to 28 in copper, TiN and AuAl₂, and in an earlier test by 38 in VN."}, "notes": ["The spectrum is that of independent particles, without local fields or spin–orbit coupling. The free electrons' damping isn't calculated, but taken as 0.1 eV. The transitions between bands are smeared by 0.1 eV, and their lifetimes, which would smooth peaks and dips, are left out.", "A reflectance is a flat surface's at normal incidence, and the colour is that of its mirror reflection in daylight. They and ε are means over polarisations. The film is free-standing and has that mean ε, and the sunlight is AM1.5G. The sphere is far smaller than the wavelength, and a value for a range is a mean over photon energy.", "These are the figures of the magnetic order that is given, and can change much with that order. The plasma energy and colour can be far off if the moments are false.", "The lowest plasmon is taken as the first energy at which ε₁ rises through zero with an ε₂ under 2, or under 5 if that zero is sharp. The strongest peak of energy loss can lie far higher. Over 8 eV ε₁ often grazes zero, so the plasmon can be many eV wide, and another zero could have counted. Its energy hasn't been tested against measurement.", "The remaining notes are on the crystal's structure and ground state.", "r²SCAN can give a metal moments that are too large, or that the real one lacks, and can choose the wrong order.", "r²SCAN's large moments on Mn made several metals' volumes over 5% too large in our tests."], "caution": "The crystal's structure or ground state is in some doubt; see the notes after the results.", "values": {"unscreened_plasma_energy_of_free_electrons_eV": 4.9, "lowest_plasmon_eV": 15.63, "interband_onset_eV": null, "reflectance_percent": {"450 nm": 47, "550 nm": 38, "633 nm": 41, "650 nm": 41}, "permittivity_at_633_nm": {"ε1": 8.0, "ε2": 13}, "interband_ε2": {"0.5 eV": 21, "0.75 eV": 22, "1 eV": 14, "1.25 eV": 6.8, "1.5 eV": 5.5, "2 eV": 13, "3 eV": 14, "5 eV": 8.0}, "colour_CIELAB": {"L*": 69, "a*": 4, "b*": -8, "C*": 9}, "sunlight_absorbed_by_an_opaque_piece_percent": 51, "daylight_through_a_10_nm_film_percent": 34, "absorption_of_a_small_sphere_in_water_um2_per_um3": {"400 to 700 nm": 12, "700 to 1350 nm": 11}, "mean_interband_ε2_from_800_to_2500_nm": 14}, "structure": {"cell": {"a": 6.114}, "sites": [["Mn", "4a", 0, 0, 0], ["Ir", "4c", 0.25, 0.25, 0.25], ["Sb", "4b", 0.5, 0.5, 0.5]], "relaxed_in": "r²SCAN", "starting_structure": "a calculated one from the Materials Project"}, "ground_state": {"method": "r²SCAN", "program": "dft", "energy_above_hull_meV_per_atom": 38, "magnetic_order": "ferromagnetic", "kind_of_order_is_decided_in_this_method": false}, "notes_on_the_results": {"notes": ["The mean ε₁ first rises through zero at 1.45 eV, but with an ε₂ of 6.5 that is too damped to count as a plasmon. The lowest zero that is sharp, or has little loss, is the plasmon at 15.63 eV.", "Up to 8 eV, the mean ε₂ of the transitions between bands has a local peak of 17 at 2.7 eV. It is already over 1 at 0.3 eV, the lowest energy that is looked at, so no onset is given. A clear window, in which it stays under 1 just above the plasmon, is looked for only where the plasmon lies under 5 eV.", "Between 0.5 and 5 eV, a small sphere of it in water absorbs with its most prominent peak at 1.37 eV, where its cross-section for each volume is 20 μm² per μm³ and ε is −2.2 + 7.0i. By 5 eV that cross-section has risen further, to 47. The sphere's plasmon needs ε₁ near −3.5 and a small ε₂.", "The remaining notes are on the crystal's structure and ground state.", "The magnetic order is undecided, since the lowest states are too close to rank with confidence.", "A non-collinear magnetic order, of which none was calculated, is likely to be lower."]}, "run_times": {"this_property": ["r²SCAN single point with independent-particle optics (3 atoms, 16×16×16 k-mesh, 28 empty bands, spin-polarised): 2.8 min on 4 vCPUs (AMD EPYC)."]}}